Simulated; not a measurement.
{"formula": "SrCuO2", "space_group": "Cmcm", "property": "a calculation that gave no result", "of": {"calculation": "a search for hops corrected in HSE06", "settings": {"ion": "O", "by": "vacancy", "directions": 1}}, "method": {"name": "a search for hops corrected in HSE06, for the crystal as relaxed in r²SCAN", "program": "dft"}, "notes": ["Those differ slightly, which adds to the error of any difference between the runs, and can by itself fail a check.", "The remaining notes are on the crystal's structure and ground state.", "r²SCAN can choose the wrong magnetic order, or give one to a crystal that really has none."], "caution": "The crystal's structure or ground state is in some doubt; see the notes after the results.", "structure": {"cell": {"a": 3.591, "b": 16.225, "c": 3.913}, "sites": [["Sr", "4c", 0, 0.168, 0.25], ["Cu", "4c", 0, 0.4385, 0.25], ["O", "4c", 0, 0.3211, 0.25], ["O", "4c", 0, 0.5554, 0.25]], "relaxed_in": "r²SCAN", "starting_structure": "a calculated one from the Materials Project"}, "ground_state": {"method": "r²SCAN", "program": "dft", "energy_above_hull_meV_per_atom": 0, "magnetic_order": "antiferromagnetic"}, "notes_on_the_results": {"notes": ["No barrier is given for O by vacancies, since two of the vacancy's supercells ended in different magnetic states, with net moments of 2.0 and 0.0 μB. The search ran in the learned potential PET-OMat, in a supercell of 64 atoms that repeats every 9.7 Å, with the crystal's lattice held. The vacancy is made by removing O²⁻, against a uniform background charge. The lattice is r²SCAN's, and HSE06's own could give another barrier. r²SCAN by the DFT code ran first, and put the saddle that seems to limit the path at 1.33 eV, with no correction for the cell's size. That isn't HSE06's value. As the potential relaxes it in this supercell, without DFT, the vacancy is lowest at O2. It is 1.78 eV higher at O1. Energies are counted from the vacancy's lowest form, and the potential's values, in the same supercell, are in brackets. Those come from structures that the potential relaxed and DFT didn't. The vacancy's hops calculated in HSE06 are one from O2 to O2, of 3.59 Å along a, with its saddle at 0.45 eV (0.97); one from O2 to O2, of 2.66 Å in the bc plane, at 1.16 eV (1.07). The potential's own energies, on structures that it relaxed and DFT didn't, give 0.97 eV in this supercell. Taken as they stand, DFT's give a path along a at 0.45 eV. That figure fails a check, so it may be far off, and doesn't count as a value. In the supercell the potential has 0.97 eV for the saddle that limits its own easiest path, and on the same structures, with no atom moved, a second potential, MACE-MPA-0, has 1.05 eV.", "The remaining notes are on the crystal's structure and ground state.", "Without a U, the gap in r²SCAN of a compound with moments on an open d shell can be several times too narrow."]}, "run_times": {"this_calculation": ["PBEsol+U single point, 2 runs (16 atoms, 12 k-points, spin-polarised): 7 to 9 s each on 4 vCPUs (AMD EPYC).", "PBEsol+U search for the lowest filling of the orbitals (16 atoms, 12 k-points, spin-polarised, light settings): 8 s on 4 vCPUs (AMD EPYC).", "HSE06 single point, 19 runs (spin-polarised): from 2.4 min (16 atoms, 24 k-points) to 39 min (63 atoms, 1 k-point, charged cell) on 16 vCPUs (AMD EPYC), summing to 3.7 h.", "r²SCAN single point, 14 runs (spin-polarised): from 12 s (16 atoms, 24 k-points) to 95 s (63 atoms, 1 k-point, charged cell) on 4 vCPUs, summing to 12 min.", "The learned potential PET-OMat, relaxations and nudged elastic bands for a vacancy's hops (63 atoms, at least 9 paths, minima and saddles relaxed again with 319 atoms): 8.0 min on 16 vCPUs (Intel Xeon).", "The learned potential PET-OMat, finite-difference Hessian to precondition DFT's steps, 3 runs (63 atoms): 38 to 51 s each on 4 vCPUs (AMD EPYC), summing to 2.3 min.", "r²SCAN single point, with its SCF unconverged (63 atoms, 1 k-point, spin-polarised, charged cell): 14 min on 4 vCPUs (Intel Xeon).", "r²SCAN single point, 2 runs (63 atoms, 1 k-point, spin-polarised, charged cell): 2.9 to 3.5 min each on 16 vCPUs (AMD EPYC).", "r²SCAN single point, 5 runs (63 atoms, 1 k-point, spin-polarised, charged cell): 2.1 to 7.5 min each on 4 vCPUs (Intel Xeon), summing to 24 min.", "Together these used 67 vCPU-hours."]}}